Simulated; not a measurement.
{"formula": "MgMnGe2O6", "space_group": "C2/c", "property": "surface energy and band edges", "of": {"face": "(0 1 0)", "termination": "MgO2, with MnGe2O2 at 1.26 Å beneath it as cut"}, "method": {"name": "r²SCAN+U (U = 1.7 eV on Mn) on a slab, with HSE06 for the band edges that are marked so", "program": "dft", "known_error": "Magnets with a gap are untested, and on ten faces of other crystals ionisation energies were on average 0.8 eV too low in r²SCAN and 0.4 eV off in HSE06, and up to 1.7 and 1.1 too low. No slab in those tests had a U."}, "notes": ["The slab was started in the crystal's magnetic order, and no other was tried at the face.", "The moments are sizes, for each element's outermost atoms, however deep those lie. Each is within a sphere whose radius is about 0.4 of its atom's shortest bond, so a change in that bond at the face changes the value by that alone.", "The cut breaks 8.0 Mg–O (2.12 Å) and 8.0 Mn–O (2.12 Å) bonds per nm², for the two new faces together.", "With a U, the d or f electrons at a face may have several states, and no other was sought.", "The slab is bare and stoichiometric. A learned potential (PET-OMat) chose its cut and starting positions, from which r²SCAN+U relaxed it, with its middle held. A reconstruction may have been missed.", "The remaining notes are on the crystal's structure and ground state.", "In our tests on oxides of divalent Mn or Ni, the gap in r²SCAN with a U was mostly too narrow, by up to 1.8 eV.", "r²SCAN+U can choose the wrong magnetic order, or give one to a crystal that really has none."], "caution": "The crystal's structure or ground state is in some doubt; see the notes after the results.", "values": {"surface_energy_J_per_m2": 0.91, "ionisation_energy_eV": 5.67, "electron_affinity_eV": 3.86, "ionisation_energy_hse06_eV": 6.31, "electron_affinity_hse06_eV": 3.54, "gap_at_face_eV": 1.8, "tensile_surface_stress_averaged_over_directions_N_per_m": 1.2, "outer_atoms_move_out_from_slab_middle_A": {"Mg": -0.3, "O": -0.03}, "moment_within_spheres_of_topmost_atoms_μB": {"Mn": 4.04}, "their_moment_within_spheres_in_the_crystal_μB": {"Mn": 4.21}}, "structure": {"cell": {"a": 9.729, "b": 9.165, "c": 5.192, "beta": 100.08}, "sites": [["Mg", "4e", 0, 0.2272, 0.25], ["Mn", "4e", 0, 0.593, 0.25], ["Ge", "8f", 0.1977, 0.0935, 0.786], ["O", "8f", 0.1147, 0.2358, 0.6115], ["O", "8f", 0.1206, 0.4024, 0.1429], ["O", "8f", 0.1407, 0.0688, 0.0974]], "relaxed_in": "r²SCAN+U (U = 1.7 eV on Mn)", "starting_structure": "a calculated one from the Materials Project", "slab": {"atoms": 100, "thickness_A": 22.9, "surface_cell": {"a": 5.19, "b": 9.73, "gamma": 79.9}}}, "ground_state": {"method": "r²SCAN+U", "program": "dft", "energy_above_hull_meV_per_atom": 16, "magnetic_order": "antiferromagnetic"}, "notes_on_the_results": {"notes": ["The remaining notes are on the crystal's structure and ground state.", "The crystal lies 16 meV per atom above another structure of this formula, one built by analogy with a form of CaMgGe₂O₆, in space group C2/c too but with its atoms arranged differently."]}, "run_times": {"this_property": ["The learned potential PET-OMat, first guess at the structure, which DFT may not use (20 atoms): 15 s on 4 vCPUs (AMD EPYC).", "The learned potential PET-OMat, screening and relaxations of candidate slabs, 4 runs: from 83 s (at most 96 atoms, 1 face) to 8.2 min (at most 200 atoms, 3 faces) on 16 vCPUs, summing to 18 min.", "r²SCAN+U relaxation in a fixed cell, 6 runs (spin-polarised, cell with vacuum): from 43 s (40 atoms, 12 k-points, 5 steps) to 2.6 min (100 atoms, 8 k-points, 3 steps) on 16 vCPUs, summing to 7.5 min.", "r²SCAN+U single point, 10 runs (spin-polarised): from 15 s (20 atoms, 72 k-points) to 85 s (100 atoms, 12 k-points, cell with vacuum) on 16 vCPUs, summing to 6.7 min.", "r²SCAN+U single point, 2 runs (20 atoms, spin-polarised): 17 s (45 k-points) and 33 s (48 k-points) on 4 vCPUs (AMD EPYC).", "r²SCAN+U single point with band energies, 3 runs (spin-polarised, cell with vacuum): from 2.0 min (80 atoms, 9 k-points, bands at 20 k-points) to 3.0 min (100 atoms, 12 k-points, bands at 22 k-points) on 16 vCPUs (AMD EPYC), summing to 7.1 min.", "r²SCAN+U single point with band energies (20 atoms, 36 k-points, bands at 1 k-point, spin-polarised): 18 s on 4 vCPUs (AMD EPYC).", "HSE06 single point with band energies (20 atoms, 36 k-points, bands at 1 k-point, spin-polarised): 34 s on 16 vCPUs (AMD EPYC).", "HSE06 single point, 3 runs (spin-polarised, cell with vacuum): from 83 s (40 atoms, 6 k-points) to 2.5 min (60 atoms, 6 k-points) on 16 vCPUs (AMD EPYC), summing to 6.1 min.", "Together these used 12 vCPU-hours.", "These runs were for 3 cuts of its faces together."]}}